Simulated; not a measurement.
{"material": "amorphous SiO₂/largely crystalline HfO₂ with an oxide layer of 75% Y and 25% Ge", "family": "dipole layers between amorphous silica and largely crystalline hafnia", "design": {"dopant": "Y", "codopant": "Ge", "share": 25}, "added_cations_1e14_per_cm2": {"Ge": 1.81, "Y": 5.44}, "method": "Learned potentials made this structure. NEP89 quenched the two films, and PET-MAD relaxed them, and then, with every mass set to 25 u, melted the middle of the stack at 5000 K, held it at 3200 K for 4.5 ps, cooled it to 1400 K in 9 ps and then to 100 K, and relaxed it. r²SCAN at 500 eV (PAW, Γ point, dipole correction) then relaxed it for up to 12 steps, towards 0.12 eV/Å. Atoms tagged 0 stayed where the potentials put them, and those tagged 2 moved as one body. The undoped stacks' and crystalline oxides' values were calculated beforehand in the DFT code, with the same PAW files. A threshold shift is the vacuum step of a blank, which is the same stack with a layer of HfO₂, less this stack's.", "check_against_measurements": "This method missed its check: for six elements, differences between mean shifts were 0.32 V off, where 0.25 was allowed and predicting no change gives 0.44. That supports a large change's direction, and not its size. The other quantities are unchecked. No measured shift was compared for Ge. Measured with Y alone, in other stacks: −0.14 V for 0.1 nm of its oxide, and −0.22 V for 0.7 nm (Zheng et al., IEEE Transactions on Electron Devices, 2022).", "limits": "There is no silicon channel, gate metal or fixed charge, and the layer was put at the interface by hand. The potentials have no explicit long-range electrostatics. PET-MAD's energies favour large dipoles more than r²SCAN's do, so it probably exaggerates differences between layers. The slab's free faces can set its gap. The melt's height is fixed by an assumed volume for each oxide, which the added thickness mostly repeats.", "note": "This is one small glass. Its step scatters from glass to glass by 0.6 to 1.2 V, depending on the layer, so only the mean of many is a prediction. A state's shares are as the DFT code divides it among the atoms, and another division would give other shares.", "zero_of_the_shifts": "The blank only adds HfO₂ to HfO₂, which should shift nothing, yet its vacuum step lies 0.26 ± 0.05 V from that of the stack with no layer, for an unknown cause. So the zero of these shifts is unsure by about that much, and those from the blank were mostly more negative than the measured ones.", "threshold_shift_of_all_cells_V": {"mean": -0.322, "standard_error": 0.075, "cells": 128, "mean_from_the_stack_with_no_layer": -0.057}, "r2SCAN": {"vacuum_step_hafnia_less_silica_eV": -0.885, "slab_gap_eV": 4.5, "highest_filled_state_shares": {"O": 0.95, "Si": 0.0, "Hf": 0.04, "Ge": 0.0, "Y": 0.0}, "lowest_empty_state_shares": {"O": 0.53, "Si": 0.03, "Hf": 0.35, "Ge": 0.04, "Y": 0.05}, "threshold_shift_V": -0.217, "largest_force_left_eV_per_angstrom": 0.073, "dopants": {"Ge": {"effective_coordination_number": 3.92, "oxygen_bond_angstrom": 1.757, "share_of_its_oxygens_on_Si": 0.38, "share_of_its_oxygens_on_Hf": 0.25}, "Y": {"effective_coordination_number": 5.37, "oxygen_bond_angstrom": 2.255, "share_of_its_oxygens_on_Si": 0.33, "share_of_its_oxygens_on_Hf": 0.59}}, "Si_O_Si_bridges": 43, "oxygens_on_one_Si": 10, "O_O_bonds": 0}, "structure_from_the_learned_potentials": {"cell_angstrom": [10.5, 10.5, 29.0], "elements": "O Si O Si O O Si Si O Si O Si O O O O Si O O O O Si Si O O O Si O O O O O Si O O O O Si O O O O Si O O Si Si Si O O O Si O O Si O O O O O O Si Si O O O O O Si Si Si Si O O O O O Hf O Hf O Hf O O O O Hf O O O Hf O O O Hf Hf O O O O O Hf O O O Hf O O O O O Hf Hf Hf Hf Hf Hf O O Hf O O O O Hf Hf O Hf O O Hf O Hf O O O O Hf Hf Hf O O O O O Ge Y O Y Y O O Y Ge O Y O O O O Y O O O O", "tags": "110001111000001110101000011001101010100010010100000011001001111111111100121211121111221212211211111221221222122112122122212212122222111122121211111111111111111111111", "positions_angstrom": [[1.246, 9.557, 13.884], [7.197, 3.79, 10.892], [5.775, 4.204, 5.459], [0.482, 7.724, 6.102], [7.397, 4.171, 7.468], [2.826, 3.685, 9.858], [5.54, 10.449, 10.717], [4.354, 7.823, 11.61], [10.369, 3.661, 13.969], [7.151, 4.893, 6.022], [1.87, 5.605, 8.337], [2.647, 4.184, 8.348], [4.549, 8.046, 6.36], [10.038, 4.964, 7.333], [7.117, 2.729, 9.617], [7.265, 5.231, 10.148], [6.4, 6.51, 9.725], [0.224, 9.252, 5.558], [7.526, 7.699, 9.675], [6.677, 8.81, 7.473], [5.335, 1.203, 11.717], [1.114, 0.074, 6.01], [10.056, 5.0, 5.702], [2.691, 8.866, 8.263], [0.391, 0.531, 7.378], [1.448, 5.062, 11.759], [2.134, 3.622, 11.298], [0.072, 7.45, 7.677], [1.223, 1.496, 5.229], [10.333, 6.024, 9.915], [1.119, 2.348, 11.325], [8.544, 4.627, 5.198], [2.944, 9.557, 9.675], [0.797, 4.043, 5.222], [3.309, 3.492, 12.423], [3.434, 2.932, 5.513], [6.883, 10.225, 9.82], [5.918, 7.465, 6.991], [4.088, 4.281, 7.612], [10.306, 6.548, 5.22], [2.851, 6.061, 15.468], [8.363, 1.619, 7.563], [0.286, 5.98, 8.358], [8.349, 3.596, 12.057], [2.669, 10.062, 6.063], [9.061, 4.448, 13.349], [9.507, 0.617, 8.186], [7.537, 9.067, 8.818], [5.611, 6.534, 8.283], [2.092, 7.518, 6.05], [8.942, 9.605, 8.29], [4.738, 3.371, 6.416], [10.459, 10.472, 11.89], [9.917, 1.214, 9.643], [7.131, 2.637, 7.953], [1.788, 3.089, 7.475], [0.538, 7.757, 11.878], [5.706, 2.26, 7.186], [6.842, 6.506, 6.054], [9.232, 8.915, 13.538], [5.813, 3.835, 11.732], [0.574, 0.917, 10.726], [8.488, 9.592, 14.834], [5.228, 6.73, 10.811], [3.998, 7.503, 13.1], [3.091, 8.343, 10.73], [4.328, 10.401, 9.647], [1.78, 0.095, 10.044], [0.183, 9.084, 12.791], [0.226, 6.196, 11.49], [1.808, 2.898, 5.838], [3.081, 8.616, 6.698], [0.1, 2.824, 18.144], [1.98, 8.9, 23.798], [8.928, 2.576, 20.043], [5.481, 8.898, 23.794], [5.516, 5.298, 16.503], [0.281, 6.784, 19.614], [5.433, 2.551, 19.688], [3.732, 2.5, 23.36], [1.957, 0.473, 16.36], [3.787, 1.322, 19.726], [3.86, 10.445, 18.284], [7.514, 5.362, 18.052], [3.734, 3.97, 21.97], [7.233, 3.968, 21.978], [5.642, 4.066, 18.184], [1.99, 6.457, 23.743], [4.011, 7.657, 17.703], [0.23, 3.972, 21.982], [7.23, 2.496, 23.365], [8.952, 7.85, 19.833], [5.604, 0.009, 20.136], [8.98, 6.456, 23.75], [3.695, 6.561, 19.648], [0.178, 1.371, 19.616], [4.76, 0.14, 15.735], [5.386, 7.831, 19.93], [1.914, 5.32, 20.124], [1.984, 3.648, 23.79], [7.235, 1.243, 21.779], [5.474, 9.21, 18.478], [3.739, 6.498, 21.784], [0.223, 1.246, 21.784], [0.148, 5.341, 18.152], [5.484, 5.087, 22.266], [0.228, 9.218, 21.985], [7.234, 6.496, 21.788], [7.099, 7.963, 18.051], [3.729, 9.218, 21.978], [8.979, 3.647, 23.798], [9.033, 4.003, 18.634], [1.807, 4.102, 18.252], [3.732, 7.749, 23.371], [3.456, 1.697, 15.902], [0.23, 7.751, 23.378], [8.981, 5.088, 22.274], [1.892, 0.131, 20.098], [5.482, 1.204, 23.73], [7.231, 7.748, 23.374], [3.73, 1.243, 21.779], [8.854, 0.042, 20.046], [7.233, 9.215, 21.98], [5.482, 6.454, 23.744], [8.953, 9.161, 18.239], [0.229, 2.5, 23.368], [2.318, 3.464, 16.443], [5.482, 10.332, 22.261], [0.233, 6.499, 21.793], [8.979, 8.899, 23.802], [1.979, 10.335, 22.267], [5.478, 3.646, 23.791], [7.229, 6.688, 19.687], [8.603, 8.553, 16.087], [7.438, 2.799, 17.934], [8.964, 5.334, 20.175], [1.979, 1.208, 23.735], [8.979, 10.335, 22.268], [7.237, 1.412, 19.616], [1.984, 5.088, 22.268], [2.38, 2.11, 14.278], [8.977, 1.205, 23.741], [10.43, 0.095, 18.117], [5.626, 5.284, 20.017], [8.111, 5.011, 14.538], [4.922, 2.671, 12.64], [0.617, 0.967, 14.738], [4.937, 2.512, 17.072], [1.849, 9.437, 18.04], [7.409, 6.487, 16.021], [5.189, 2.398, 14.316], [5.361, 9.179, 11.761], [4.97, 9.182, 14.156], [4.281, 6.549, 16.262], [2.241, 2.546, 19.43], [6.634, 1.3, 15.961], [3.701, 4.987, 18.32], [0.109, 8.041, 17.983], [6.954, 9.941, 14.46], [5.524, 7.594, 15.488], [1.978, 4.291, 14.434], [2.098, 7.794, 19.634], [9.589, 5.781, 12.53], [8.99, 0.58, 15.311], [7.056, 0.084, 17.943]]}, "structure_after_r2SCAN": {"cell_angstrom": [10.5, 10.5, 29.0], "elements": "O Si O Si O O Si Si O Si O Si O O O O Si O O O O Si Si O O O Si O O O O O Si O O O O Si O O O O Si O O Si Si Si O O O Si O O Si O O O O O O Si Si O O O O O Si Si Si Si O O O O O Hf O Hf O Hf O O O O Hf O O O Hf O O O Hf Hf O O O O O Hf O O O Hf O O O O O Hf Hf Hf Hf Hf Hf O O Hf O O O O Hf Hf O Hf O O Hf O Hf O O O O Hf Hf Hf O O O O O Ge Y O Y Y O O Y Ge O Y O O O O Y O O O O", "tags": "110001111000001110101000011001101010100010010100000011001001111111111100121211121111221212211211111221221222122112122122212212122222111122121211111111111111111111111", "positions_angstrom": [[0.961, 9.264, 14.004], [7.124, 3.708, 10.856], [5.775, 4.204, 5.459], [0.482, 7.724, 6.102], [7.397, 4.171, 7.468], [2.849, 3.634, 9.834], [5.509, 10.327, 10.744], [4.25, 7.661, 11.499], [10.206, 3.308, 13.897], [7.151, 4.893, 6.022], [1.87, 5.605, 8.337], [2.647, 4.184, 8.348], [4.549, 8.046, 6.36], [10.038, 4.964, 7.333], [7.038, 2.67, 9.586], [7.245, 5.165, 10.148], [6.424, 6.468, 9.703], [0.224, 9.252, 5.558], [7.547, 7.658, 9.635], [6.677, 8.81, 7.473], [5.396, 1.097, 11.708], [1.114, 0.074, 6.01], [10.056, 5.0, 5.702], [2.691, 8.866, 8.263], [0.391, 0.531, 7.378], [1.431, 4.926, 11.728], [2.129, 3.511, 11.251], [0.072, 7.45, 7.677], [1.223, 1.496, 5.229], [10.302, 5.919, 9.899], [1.081, 2.278, 11.274], [8.544, 4.627, 5.198], [2.909, 9.52, 9.681], [0.797, 4.043, 5.222], [3.269, 3.299, 12.398], [3.434, 2.932, 5.513], [6.861, 10.148, 9.858], [5.918, 7.465, 6.991], [4.088, 4.281, 7.612], [10.306, 6.548, 5.22], [2.68, 5.646, 15.242], [8.363, 1.619, 7.563], [0.286, 5.98, 8.358], [8.311, 3.399, 11.928], [2.669, 10.062, 6.063], [8.986, 4.177, 13.247], [9.507, 0.617, 8.186], [7.537, 9.067, 8.818], [5.611, 6.534, 8.283], [2.092, 7.518, 6.05], [8.942, 9.605, 8.29], [4.738, 3.371, 6.416], [10.458, 10.351, 11.915], [9.881, 1.151, 9.67], [7.131, 2.637, 7.953], [1.788, 3.089, 7.475], [0.465, 7.603, 11.841], [5.706, 2.26, 7.186], [6.842, 6.506, 6.054], [9.016, 8.688, 13.31], [5.764, 3.743, 11.739], [0.531, 0.829, 10.757], [8.297, 9.205, 14.685], [5.215, 6.632, 10.749], [3.805, 7.217, 12.928], [3.006, 8.243, 10.654], [4.297, 10.345, 9.677], [1.741, 0.035, 10.055], [0.042, 8.9, 12.759], [0.19, 6.038, 11.483], [1.808, 2.898, 5.838], [3.081, 8.616, 6.698], [-0.094, 2.172, 17.902], [1.766, 8.188, 23.569], [8.729, 1.904, 19.793], [5.267, 8.186, 23.565], [5.319, 4.768, 16.336], [0.069, 6.135, 19.399], [5.251, 1.895, 19.509], [3.518, 1.788, 23.131], [1.813, 0.123, 16.329], [3.597, 0.676, 19.492], [3.677, 9.761, 18.093], [7.325, 4.742, 17.847], [3.52, 3.258, 21.74], [7.019, 3.257, 21.749], [5.427, 3.498, 18.016], [1.776, 5.745, 23.513], [3.792, 7.071, 17.524], [0.016, 3.261, 21.752], [7.016, 1.784, 23.135], [8.757, 7.187, 19.642], [5.403, -0.659, 19.926], [8.766, 5.744, 23.52], [3.479, 5.942, 19.447], [-0.003, 0.709, 19.378], [4.545, -0.268, 15.545], [5.2, 7.161, 19.716], [1.69, 4.663, 19.908], [1.77, 2.936, 23.561], [7.021, 0.532, 21.549], [5.287, 8.569, 18.283], [3.525, 5.786, 21.554], [0.009, 0.535, 21.554], [-0.067, 4.699, 17.938], [5.27, 4.375, 22.037], [0.014, 8.506, 21.755], [7.02, 5.784, 21.558], [6.94, 7.341, 17.859], [3.515, 8.506, 21.748], [8.765, 2.935, 23.569], [8.825, 3.348, 18.4], [1.59, 3.471, 18.099], [3.518, 7.037, 23.141], [3.27, 1.279, 15.689], [0.016, 7.04, 23.148], [8.767, 4.376, 22.044], [1.676, -0.548, 19.849], [5.268, 0.492, 23.501], [7.017, 7.036, 23.145], [3.516, 0.531, 21.549], [8.659, -0.637, 19.813], [7.019, 8.504, 21.75], [5.268, 5.742, 23.514], [8.768, 8.541, 18.054], [0.015, 1.788, 23.139], [2.089, 3.015, 16.241], [5.268, 9.62, 22.032], [0.019, 5.787, 21.563], [8.765, 8.187, 23.573], [1.765, 9.623, 22.038], [5.264, 2.934, 23.561], [7.048, 6.037, 19.489], [8.428, 8.092, 15.869], [7.21, 2.179, 17.701], [8.756, 4.649, 19.956], [1.765, 0.496, 23.505], [8.765, 9.624, 22.038], [7.023, 0.766, 19.41], [1.77, 4.377, 22.039], [2.174, 1.68, 14.076], [8.763, 0.493, 23.512], [10.23, -0.532, 17.855], [5.43, 4.62, 19.817], [7.965, 4.672, 14.385], [4.901, 2.527, 12.622], [0.369, 0.698, 14.839], [4.653, 1.958, 17.0], [1.661, 8.809, 17.794], [7.229, 6.011, 15.904], [5.08, 2.149, 14.283], [5.24, 9.028, 11.734], [4.809, 8.745, 14.09], [4.112, 6.026, 16.075], [2.022, 1.884, 19.242], [6.452, 0.83, 15.857], [3.49, 4.375, 18.143], [-0.105, 7.403, 17.772], [6.759, 9.532, 14.34], [5.354, 7.123, 15.377], [1.808, 3.893, 14.283], [1.877, 7.143, 19.411], [9.582, 5.539, 12.52], [8.739, 0.188, 15.237], [6.832, -0.53, 17.742]]}, "run_times": ["melt and quench of 2 cells with the learned potential PET-MAD, 64 runs (165 atoms): 2,286 to 6,324 s each on 4 vCPUs (AMD EPYC, Intel Xeon).", "r²SCAN relaxation, 128 runs (165 atoms): 93 to 1,275 s each on 16 vCPUs (AMD EPYC, Intel Xeon).", "HSE06 single point, 4 runs (165 atoms): 415 to 929 s each on 16 vCPUs (AMD EPYC, Intel Xeon)."]}